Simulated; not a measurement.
{"formula": "Ca8In3", "space_group": "P-1", "property": "relaxed structure and formation energy", "method": {"name": "r²SCAN", "program": "our DFT code", "known_error": "On alloys and other crystals with few anions or none in our tests, it missed measured formation enthalpies by 0.05 eV per atom and volumes by 1.5% on average. Its competing phases and elements may have used one too. Put on one zero, their energies agreed within 0.13 meV per atom in nine of ten, but about one magnetic run in fifty ended in another state."}, "notes": ["A learned potential took the relaxation's first steps, and DFT finished it. No distortion of lower symmetry was looked for, except any that an order of spins or orbitals brings, so the crystal may be unstable against one.", "The hull is built from a list of measured and predicted phases of these elements, in the same method. Most of those were relaxed by a learned potential and then loosely by DFT, which in a few left the potential's cell as it was.", "The states at the Fermi level are averaged over about 0.1 eV.", "A label such as Ca1 counts that element's sites, in the structure's order.", "The formation energy is relative to fcc Ca and tetragonal In.", "r²SCAN can give a metal moments that are too large, or that the real one lacks, and can choose the wrong order."], "caution": "Some of these results are doubtful; see the notes after them.", "structure": {"cell": {"a": 9.583, "b": 9.661, "c": 9.727, "alpha": 69.79, "beta": 79.03, "gamma": 60.31}, "sites": [["Ca", "2i", 0.0208, 0.0994, 0.6479], ["Ca", "2i", 0.0454, 0.6219, 0.1103], ["Ca", "2i", 0.1215, 0.652, 0.7004], ["Ca", "2i", 0.2964, 0.0018, 0.1115], ["Ca", "2i", 0.3309, 0.2023, 0.3504], ["Ca", "2i", 0.3329, 0.2083, 0.7039], ["Ca", "2i", 0.3477, 0.731, 0.893], ["Ca", "2i", 0.4004, 0.5615, 0.3287], ["In", "1a", 0, 0, 0], ["In", "1g", 0, 0.5, 0.5], ["In", "2i", 0.3365, 0.34, 0.9736], ["In", "2i", 0.336, 0.8376, 0.5]], "relaxed_in": "r²SCAN", "before_relaxation": {"source": "a calculated one from the Materials Project", "space_group": "P-1", "cell": {"a": 9.591, "b": 9.681, "c": 9.752, "alpha": 69.72, "beta": 79.01, "gamma": 60.31}, "sites": [["Ca", "2i", 0.0211, 0.0989, 0.6483], ["Ca", "2i", 0.0447, 0.6225, 0.1097], ["Ca", "2i", 0.121, 0.6525, 0.7006], ["Ca", "2i", 0.2974, 0.0005, 0.1106], ["Ca", "2i", 0.3309, 0.2015, 0.3497], ["Ca", "2i", 0.3327, 0.2095, 0.7031], ["Ca", "2i", 0.348, 0.7304, 0.8931], ["Ca", "2i", 0.3987, 0.561, 0.3297], ["In", "1a", 0, 0, 0], ["In", "1g", 0, 0.5, 0.5], ["In", "2i", 0.336, 0.34, 0.9734], ["In", "2i", 0.3362, 0.8371, 0.4999]]}}, "values": {"formation_energy_eV_per_atom": -0.424, "energy_above_hull_meV_per_atom": 0, "cohesive_energy_eV_per_atom": 2.59, "band_gap_eV": 0.0, "states_at_fermi_level_per_eV_per_atom": 0.32, "unenhanced_sommerfeld_coefficient_mJ_per_K2_per_mol_of_atoms": 0.75, "density_g_per_cm3": 3.01, "volume_Å3_per_atom": 33.36, "magnetic_order": "ferromagnetic", "kind_of_order_is_decided_in_this_method": false, "net_moment_μB_per_formula_unit": 0.63, "dimensions_of_bonding": 3, "is_polar": false, "nearest_neighbours_Å": {"Ca–In": 3.18}, "neighbours": {"Ca1 and Ca4": "4 In at 3.22 to 3.65 Å and 8 Ca at 3.46 to 4.08 Å", "Ca2 and Ca7": "4 In at 3.18 to 3.71 Å and 9 Ca at 3.56 to 4.27 Å", "Ca3": "3 In (1 at 3.29, 1 at 3.31 and 1 at 3.44 Å) and 9 Ca at 3.46 to 4.14 Å", "Ca5": "4 In at 3.29 to 3.55 Å and 8 Ca at 3.46 to 3.98 Å", "Ca6": "3 In (1 at 3.30, 1 at 3.32 and 1 at 3.42 Å) and 10 Ca at 3.46 to 4.27 Å", "Ca8": "3 In (1 at 3.36, 1 at 3.40 and 1 at 3.68 Å) and 11 Ca at 3.69 to 4.25 Å [1 more In at 4.12 Å]", "In1": "8 Ca at 3.22 to 3.30 Å [cube]", "In2": "10 Ca at 3.42 to 3.57 Å", "In3 and In4": "10 Ca at 3.18 to 3.71 Å"}, "lowest_mixture_of_other_formulas": [{"formula": "Ca28In11", "space_group": "Imm2", "share_of_atoms": 0.967, "formation_energy_eV_per_atom": -0.427, "structure_is_by_analogy": true}, {"formula": "Ca", "share_of_atoms": 0.033}], "energy_above_that_mixture_meV_per_atom": -10}, "notes_on_the_results": {"notes": ["An estimate puts this formula's other structure higher. It rests on a stored DFT result in VASP's r²SCAN, shifted by a fit to the scale of our DFT code's r²SCAN. Only the shift depends on a structure that a learned potential relaxed. The nearest is in space group R-3c, and is estimated to lie about 5 meV per atom higher.", "The relaxed crystal is itself among the listed phases, one from the Materials Project, and the Materials Project or the COD lists a sample in its space group.", "The magnetic order is undecided, since no order with opposed spins was tried."]}, "run_times": {"relaxation_and_ground_state": ["The learned potential PET-MAD, first guess at the structure, which DFT may not use (22 atoms): 13 s on 4 vCPUs (AMD EPYC).", "Our DFT code, r²SCAN single point, 6 runs (22 atoms): from 13 s (4×4×4 k-mesh, light settings) to 2.9 min (150 k-points, spin-polarised) on 16 vCPUs (AMD EPYC), summing to 6.3 min.", "Our DFT code, r²SCAN relaxation (22 atoms, 4×4×4 k-mesh, spin-polarised, 4 steps): 2.5 min on 16 vCPUs (AMD EPYC).", "Our DFT code, r²SCAN single point with band energies (22 atoms, 150 k-points, bands at 202 k-points, spin-polarised): 3.8 min on 16 vCPUs (AMD EPYC).", "Together these used 3.4 vCPU-hours."]}}